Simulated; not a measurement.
{"formula": "GeSi3", "space_group": "P-4m2", "property": "point defect", "of": {"defect": "N on Ge's site"}, "method": {"name": "r²SCAN supercell at one k-point, searched from several starting structures in PBEsol, corrected for its size, and set against HSE06's band edges, with the energies of the states that are stable or nearly so from a larger supercell of 96 atoms", "program": "VASP 6.6.1, with our DFT code for the band edges and the permittivity, and pydefect 0.10.1 for the correction", "known_error": "Twenty donors' levels were 0.15 eV from measured ones on average, but the seven deeper than 0.1 eV were 0.4 off and the worst 1.4; formation energies were 0.5 eV off for Schottky and Frenkel pairs, nearly all in halides, and a like calculation of neutral oxygen vacancies was 0.8 eV off; those tests had no larger supercell."}, "notes": ["Charges from +1 to −1 were calculated, in a supercell of 48 atoms whose images lie 10.3 Å apart. There, at one mean-value k-point, away from Γ, VASP relaxed eight defect structures with PBEsol, and then, with r²SCAN, the best at each charge that the defect held. A relaxation stops, often at its first step in the second functional, once it is predicted to gain under 4 meV more in the first or 8 meV in the second, and that gain is counted. One that runs out of steps may have up to 50 meV left. The size correction (after Kumagai and Oba) uses a static permittivity of 12.3.", "N₂ is taken as no richer than at 1000 K and 1 bar, and all else is at 0 K."], "caution": "Some of these results are doubtful; see the notes after them.", "structure": {"cell": {"a": 3.885, "c": 5.493}, "sites": [["Ge", "1a", 0, 0, 0], ["Si", "1c", 0.5, 0.5, 0.5], ["Si", "2g", 0, 0.5, 0.2549]], "relaxed_in": "r²SCAN", "starting_structure": "an ordered model of a disordered alloy, made by putting other elements into a structure from the Materials Project or the Crystallography Open Database and relaxing it with the learned potential PET-OMat"}, "values": {"host_band_gap_eV": 0.93, "stable_charges": [1, 0, -1], "transition_levels": [{"charges": "+1/0", "above_valence_band_eV": 0.23, "below_conduction_band_eV": 0.69}, {"charges": "0/-1", "above_valence_band_eV": 0.81, "below_conduction_band_eV": 0.11}], "formation_energy_with_fermi_level_at_valence_band_top_eV": {"+1": 3.35, "0": 3.58, "-1": 4.4}, "formation_energy_with_fermi_level_in_mid_gap_eV": 3.58, "growth_for_these_energies": {"favours_the_defect": "most", "chemical_potentials_from_elements_at_0_K_eV": {"N": -2.25, "Ge": 0.0}, "in_equilibrium_with": ["the phases into which the crystal would decompose, in its place", "elemental Si", "solid Si₃N₄ from the Materials Project"]}, "unpaired_electrons": {"+1": 0, "0": 1, "-1": 0}, "capture_of_a_carrier": {"charge_before": 1, "captures": "electron", "zero_phonon_line_eV": 0.69, "relaxation_energy_eV": 0.45, "mean_phonon_energy_meV": 14, "huang_rhys_factor": 32.7, "classical_barrier_to_nonradiative_capture_eV": 0.03, "emission_peak_if_radiative_eV": null, "emission_width_at_300_K_eV": null}}, "ground_state": {"method": "r²SCAN", "program": "our DFT code", "energy_above_hull_meV_per_atom": 8, "magnetic_order": "none"}, "notes_on_the_results": {"notes": ["Aligned by the mean electrostatic potential, HSE06's valence-band top lies 0.23 eV below r²SCAN's, and its conduction-band bottom 0.12 eV above r²SCAN's, whose gap is 0.57 eV with the supercell's settings. Unless it is said below, a deep level stays put while those edges move, so its depth changes by that edge's shift.", "With r²SCAN, VASP also relaxed the states that are stable or nearly so in a larger supercell, of 96 atoms whose images lie 13.5 Å apart, and corrected them likewise. That changed their energies by −0.01 eV at +1, +0.04 eV at 0 and −0.04 eV at −1. The results include those changes, while the structures, the relaxation that follows a capture and any other state's energy are the first cell's. Counting from the valence-band top, the first cell alone gave (+1/0) at 0.18 eV; (0/−1) at 0.89 eV.", "At a charge of +1, it has 4 Si at 2.02 Å, where Ge had 4 Si at 2.39 Å. At a charge of 0, with one unpaired electron and 56% of the atoms' spin on one Si, it has 3 Si at 1.85 Å, where Ge had 4 Si at 2.39 Å, and lies 0.6 Å off the site. At a charge of −1, it has 3 Si at 1.83 Å, where Ge had 4 Si at 2.39 Å, and lies 0.8 Å off the site.", "These energies put the crystal 8 meV per atom above its competing phases of other formulas, which is within the functional's error, so it is taken as level with them, which narrows the chemical potentials' range or fixes them.", "At a charge of +1 the defect can capture an electron from the conduction-band bottom, which frees 0.69 eV. The atoms then move, by 4.9 amu^½ Å in mass-weighted distance, and give 0.45 eV to phonons, so the emission peaks at 0.24 eV. By the forces that set off that motion, the phonons' mean energy is 14 meV, and so the Huang–Rhys factor is 33. That makes the band 0.19 eV wide at half its height in the cold, and 0.36 eV at 300 K. The two states' parabolas cross 0.03 eV up, which is the classical barrier to capture without light. Any error in HSE06's gap passes into these energies. Stiff modes rule the phonons' mean energy, so the Huang–Rhys factor is a lower bound. By these energies so much of what the capture frees goes to phonons that it would hardly give light, so its peak and width are only for information. In our tests in GaN, this method's emission peaks were 0.15 to 0.9 eV too low.", "The level (0/−1) lies inside r²SCAN's own conduction band, and would leave the gap if it moved with that edge to HSE06's. The level (0/−1) lies so near the conduction-band bottom that the charge −1 may not be stable. Only the nearest neighbours are listed, so longer bonds may be left out.", "The remaining notes are on the crystal's structure and ground state.", "At its size, the gap in r²SCAN is typically 20 to 40% too narrow, by our tests, and can be under half the real one."]}, "run_times": {"this_property": ["Our DFT code, r²SCAN single point (4 atoms, 108 k-points): 3 s on 4 vCPUs (AMD EPYC).", "Our DFT code, HSE06 single point with band energies (4 atoms, 245 k-points, bands at 4 k-points): 32 s on 16 vCPUs (AMD EPYC).", "Our DFT code, r²SCAN single point with band energies (4 atoms, 216 k-points, bands at 4 k-points): 5 s on 4 vCPUs (AMD EPYC).", "Our DFT code, r²SCAN DFPT Γ-point phonons, permittivity and Born charges with their ground state (4 atoms, 256 k-points, 1,372-point k-mesh for the density and further k-points of its own for the field's response): 28 s on 4 vCPUs (AMD EPYC).", "pydefect, finite-size charge corrections, 10 runs: 2 s each on 4 vCPUs (AMD EPYC), summing to 20 s.", "Its runs, timed or not, include those on the perfect crystal, and any on an element, but not those behind its hull of competing phases."]}}